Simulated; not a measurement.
{"formula": "Sc2CF2", "space_group": "P-3m1", "property": "point defect", "of": {"defect": "C on F's site"}, "method": {"name": "r²SCAN+rVV10 supercell at one k-point, searched from several starting structures in PBEsol, relaxed in VASP, given its energies by single points in our DFT code, corrected for its size, and set against HSE06's band edges", "program": "VASP 6.6.1 for the supercells' structures, with our DFT code for their energies, our DFT code for the band edges and the permittivity, and pydefect 0.10.1 for the correction", "known_error": "This sort of defect wasn't checked systematically, but donors' levels deeper than 0.1 eV were 0.4 eV from measured ones on average, and anion vacancies' 0.6 eV; formation energies were 0.5 eV off for Schottky and Frenkel pairs, nearly all in halides, and a like calculation of neutral oxygen vacancies was 0.8 eV off. All those tests but the oxygen vacancies' had VASP's energies for the supercells, and not our DFT code's. The cells weren't relaxed again in our DFT code, which would usually change the energies only slightly."}, "notes": ["Charges from +3 to −3 were calculated, in a supercell of 90 atoms whose images lie 9.9 Å apart. There, at one mean-value k-point, away from Γ, VASP relaxed 24 defect structures with PBEsol, and then, with r²SCAN+rVV10, the best at each charge that the defect held. A relaxation stops, often at its first step in the second functional, once it is predicted to gain under 4 meV more in the first or 8 meV in the second, and that gain is counted. One that runs out of steps may have up to 50 meV left. The size correction (after Kumagai and Oba) uses a static permittivity of 10 to 31 by axis.", "The remaining notes are on the crystal's structure and ground state.", "The gap in r²SCAN+rVV10 is typically 20 to 30% too narrow, by our tests."], "caution": "Some of these results are doubtful; see the notes after them.", "structure": {"cell": {"a": 3.302, "c": 6.435}, "sites": [["Sc", "2d", "1/3", "2/3", 0.1954], ["C", "1a", 0, 0, 0], ["F", "2d", "1/3", "2/3", 0.6367]], "relaxed_in": "r²SCAN+rVV10", "starting_structure": "a calculated one from the Open Quantum Materials Database"}, "values": {"host_band_gap_eV": 1.85, "stable_charges": [3, 2, 1, -3], "further_charges_may_be_stable": true, "transition_levels": [{"charges": "+3/+2", "above_valence_band_eV": null, "below_conduction_band_eV": null}, {"charges": "+2/+1", "above_valence_band_eV": 0.8, "below_conduction_band_eV": 1.05}, {"charges": "+1/-3", "above_valence_band_eV": 1.45, "below_conduction_band_eV": 0.41}], "formation_energy_with_fermi_level_at_valence_band_top_eV": {"+3": null, "+2": 0.41, "+1": null, "-2": 6.12, "-3": 7.01}, "formation_energy_with_fermi_level_in_mid_gap_eV": 2.14, "growth_for_these_energies": {"favours_the_defect": "most", "chemical_potentials_from_elements_at_0_K_eV": {"C": 0.0, "F": -5.49}, "in_equilibrium_with": ["elemental C", "solid Sc₃C₂F (structure by analogy)"]}, "opposite_growth": {"chemical_potentials_from_elements_at_0_K_eV": {"C": -2.25, "F": -5.71}, "in_equilibrium_with": ["elemental Sc", "solid ScF₃ from the Materials Project"], "adds_to_formation_energy_eV": 2.03}, "unpaired_electrons": {"+3": null, "+2": 1, "+1": null, "-3": 0}}, "ground_state": {"method": "r²SCAN+rVV10", "program": "our DFT code", "energy_above_hull_meV_per_atom": 0, "magnetic_order": "none"}, "notes_on_the_results": {"notes": ["Aligned by the mean electrostatic potential, HSE06's valence-band top lies 0.21 eV below r²SCAN+rVV10's, and its conduction-band bottom 0.39 eV above r²SCAN+rVV10's, whose gap is 1.25 eV with the supercell's settings. Unless it is said below, a deep level stays put while those edges move, so its depth changes by that edge's shift.", "The formation energies and levels are from single points in our DFT code with r²SCAN+rVV10, at the same k-point, on the structures that VASP relaxed: the perfect cell's and the defect's at charges of +3, +2, +1, −1, −2 and −3. The elements' energies are our DFT code's too, as the chemical potentials are. The structures, the spins, the orbitals that decide which states count and the relaxation that follows a capture are VASP's. So are r²SCAN's own gap and band edges above.", "The level (+1/−3) is where those two charges cross, but the charge 0 may be stable between them, since not every starting structure settled in the search for a distortion that traps its electron. The charge of −3 may not be stable at all, since the state at a charge of 0 may lie lower.", "At a charge of −3, it has 4 Sc at 2.11 to 2.20 Å and 3 F at 2.71 Å, where F had 3 Sc at 2.19 Å and 3 F at 2.59 Å. At a charge of +1, it has 2 C at 1.59 Å and 3 Sc at 2.02 to 2.25 Å, where F had 3 Sc at 2.19 Å and 3 F at 2.59 Å (of which 3 F are now 3.48 to 3.87 Å away), and lies 1.7 Å off the site. At a charge of +2, with one unpaired electron and 39% of the atoms' spin on one Sc and one C, it has 2 C at 1.53 Å and 3 Sc at 2.07 to 2.29 Å, where F had 3 Sc at 2.19 Å and 3 F at 2.59 Å (of which 3 F are now 3.56 to 3.92 Å away), and lies 1.8 Å off the site. At a charge of +3, it has 2 C at 1.49 Å and 3 Sc at 2.15 to 2.32 Å, where F had 3 Sc at 2.19 Å and 3 F at 2.59 Å (of which 3 F are now 3.65 to 3.90 Å away), and lies 1.9 Å off the site.", "At a charge of +2 the defect can capture an electron from the conduction-band bottom, which frees 1.05 eV. Its luminescence isn't settled, since the defect has no clear centre, which the size correction needs for a change of charge with the atoms held, so these numbers are only for information. The energy that the atoms then give to phonons is uncertain, since before they move the captured carrier may lie partly in a band, so it isn't given, and nor is what follows from it. Any error in HSE06's gap passes into these energies.", "Not every starting structure settled in the search for a distortion that traps an electron at a charge of +1, so a lower state at a charge of 0 may have been missed.", "Where this defect's charge is +3 or +2, an atom has left its site, or a carrier lies some way off, so the defect has no clear centre. The size correction's point charge is then put at whichever of several places, among the defect's parts, makes the correction largest. One point charge describes so extended a defect only roughly, so those energies and their levels are less sure.", "These further numbers aren't settled. By r²SCAN+rVV10's own states, at +3, +2, +1, −1, −2 and −3, (+1/−3) lies 0.40 eV below the conduction-band bottom. With a calculated band mass of 0.63 free-electron masses, a hydrogen-like model would bind the electron at a charge of 0 by roughly 0.019 eV.", "With the Fermi level at the valence-band top, the formation energy is 5.39 eV at a charge of −1. By these runs that charge is never stable.", "F₂ is taken as no richer than at 1000 K and 1 bar, and all else is at 0 K. With the Fermi level near enough to the valence-band top its energy may be below zero, and if so it would form until it had pushed the Fermi level back.", "The charge +2 came out stable by no more than this method's error, so it may not be stable at all. Only the nearest neighbours are listed, so longer bonds may be left out.", "At one or more charges, the potentials at the distant atoms, on which the correction for the supercell's size is aligned, disagree among themselves. So that correction is unusually uncertain there, and the values that it's likeliest to spoil aren't given.", "With two or more holes, this defect may have a lower structure than the search found, since the atoms around it can then bond or move in more ways than were tried. So the values that this is likeliest to change aren't given, and the others are for the structures that were found."]}, "run_times": {"this_property": ["Our DFT code, r²SCAN single point, 2 runs (5 atoms): 3 s (726 k-points) and 4 s (196 k-points) on 4 vCPUs (AMD EPYC).", "Our DFT code, r²SCAN single point with band energies, 2 runs (5 atoms, 196 k-points): 3 s (bands at 132 k-points) and 4 s (bands at 22 k-points) on 4 vCPUs (AMD EPYC).", "Our DFT code, HSE06 single point with band energies (5 atoms, 288 k-points, bands at 1 k-point): 20 s on 16 vCPUs (Intel Xeon).", "Our DFT code, r²SCAN single point with band energies (5 atoms, 375 k-points, bands at 4 k-points): 6 s on 4 vCPUs (Intel Xeon).", "Our DFT code, r²SCAN DFPT Γ-point phonons, permittivity and Born charges with their ground state (5 atoms, 288 k-points, further k-points of its own for the field's response): 47 s on 4 vCPUs (Intel Xeon).", "pydefect, finite-size charge corrections, 29 runs: 2 to 4 s each on 4 vCPUs (Intel Xeon), summing to 80 s.", "Our DFT code, r²SCAN+rVV10 single point, 7 runs (90 atoms, 1 k-point): from 30 s (charged cell) to 83 s (spin-polarised, charged cell) on 4 vCPUs (Intel Xeon), summing to 6.5 min.", "Our DFT code, r²SCAN+rVV10 single point with band energies (5 atoms, 375 k-points, bands at 4 k-points): 8 s on 4 vCPUs (Intel Xeon).", "Its runs, timed or not, include those on the perfect crystal, and any on an element, but not those behind its hull of competing phases."]}}